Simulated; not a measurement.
{"formula": "K5Ti3F14", "space_group": "P4/mnc", "property": "a calculation that gave no result", "of": {"calculation": "magnetocrystalline anisotropy", "settings": {"functional": "r2SCAN", "self-consistent": false}}, "method": {"name": "magnetocrystalline anisotropy, for the crystal as relaxed in r²SCAN+U (U = 1.4 eV on Ti)", "program": "dft"}, "notes": ["The remaining notes are on the crystal's structure and ground state.", "In our tests on five chlorides and bromides, the gap in r²SCAN with a U was up to 1.5 eV too narrow. We have tested no fluoride, whose gap may be several eV too narrow.", "r²SCAN+U can choose the wrong magnetic order, or give one to a crystal that really has none.", "A U can give moments to a compound with one d electron that really has none, as it does the metal SrVO₃, and VO₂, whose ions really pair."], "caution": "The crystal's structure or ground state is in some doubt; see the notes after the results.", "structure": {"cell": {"a": 7.744, "c": 11.601}, "sites": [["K", "2a", 0, 0, 0], ["K", "8g", 0.2143, 0.7143, 0.25], ["Ti", "2b", 0, 0, 0.5], ["Ti", "4c", 0, 0.5, 0], ["F", "4e", 0, 0, 0.3336], ["F", "8h", 0.2514, 0.576, 0], ["F", "16i", 0.0458, 0.3206, 0.1147]], "relaxed_in": "r²SCAN+U (U = 1.4 eV on Ti)", "starting_structure": "a calculated one from the Materials Project"}, "ground_state": {"method": "r²SCAN+U", "program": "dft", "energy_above_hull_meV_per_atom": 0, "magnetic_order": "ferromagnetic", "kind_of_order_is_decided_in_this_method": false}, "notes_on_the_results": {"notes": ["The anisotropy is not settled, since the spins' response to spin–orbit coupling could not be solved in second variation. Self-consistent runs, which don't need that response, weren't made.", "The remaining notes are on the crystal's structure and ground state.", "The magnetic order is undecided, since the lowest states are too close to rank with confidence."]}, "run_times": {"this_calculation": ["r²SCAN single point with force-theorem magnetic anisotropy, stopped by an error (44 atoms, 18 k-points, spin-polarised): 2.2 min on 16 vCPUs (Intel Xeon).", "r²SCAN single point, 2 runs (44 atoms, spin-polarised): 19 s (18 k-points) and 44 s (32 k-points) on 16 vCPUs.", "pymatgen, Ewald sums of magnetic dipoles: 1 s on 4 vCPUs (Intel Xeon).", "Together these used 52 vCPU-minutes."]}}